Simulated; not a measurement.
{"series": "Core levels after a step on Si(100)-(2×1), with one H on each dimer atom: MnL₂ binds at Si–H and loses L as HL", "what_changes": "the ligand L", "about": "These values are gathered from the members' own records, and the series may have further members that aren't given here. A pair of members is compared in the methods that have both. The methods disagree on it if two put it in opposite orders, each by more than any stated margin, and it's otherwise too close to tell if one is within that margin. Signs are counted likewise. A percentage is null where the mean size is within the margin. Agreement between methods doesn't show that they're right.", "quantities": [{"quantity": "Mn 2p3/2 binding energy from the clean face's vacuum level, in eV", "methods_and_checks": ["Plane-wave PAW DFT in VASP 6.6.1, as the difference of total energies with and without a core hole, corrected on a surface for the hole's periodic images. Each functional takes the same structure, which r²SCAN+rVV10 in our DFT code relaxed, mostly from a learned potential's proposal. Each element's binding energies are tied to one measured line, so the functionals' agreement on their size shows little, and it's their changes between members that test them. The runs have a frozen core, and on our test molecules r²SCAN's 2p shifts of Al, Si, P and S were on average 6 to 7% larger than all-electron PySCF's, by up to 0.6 eV, and some metals' were off by as large a share or more. A small shift whose initial- and final-state parts nearly cancel can be off by a larger one. A member with unlike atoms of an element gives the sort that its note names. Unless the quantity names an element, that atom can be of another element from one member to the next, as the one that binds comes first. Outside metals each face has its own zero, its vacuum level, so a change of binding energy between faces includes that of their potentials, and spectra wouldn't show it as it stands. Members can differ in their site and coverage, and their own records have the known errors."], "members": [{"member": "Cp", "note": "2p3/2 of Mn in C5H5Mn, bonded to 5 C, and to Si of the surface; its own record has a doubt; its sort is unchecked against measurements. Its energy was slow to settle, probably as electrons drifted into a level that the hole pulls down, so every functional's value may include some or all of that transfer.", "PBEsol": 645.13}, {"member": "EtCp", "note": "2p3/2 of Mn in C7H9Mn, bonded to 5 C, and to Si of the surface; its own record has a doubt; its sort is unchecked against measurements. Its energy was slow to settle, probably as electrons drifted into a level that the hole pulls down, so every functional's value may include some or all of that transfer.", "PBEsol": 645.23}]}, {"quantity": "C 1s binding energy from the clean face's vacuum level, in eV", "methods_and_checks": ["Plane-wave PAW DFT in VASP 6.6.1, as the difference of total energies with and without a core hole, corrected on a surface for the hole's periodic images. Each functional takes the same structure, which r²SCAN+rVV10 in our DFT code relaxed, mostly from a learned potential's proposal. Each element's binding energies are tied to one measured line, so the functionals' agreement on their size shows little, and it's their changes between members that test them. The runs have a frozen core, and on our test molecules r²SCAN's 2p shifts of Al, Si, P and S were on average 6 to 7% larger than all-electron PySCF's, by up to 0.6 eV, and some metals' were off by as large a share or more. A small shift whose initial- and final-state parts nearly cancel can be off by a larger one. A member with unlike atoms of an element gives the sort that its note names. Unless the quantity names an element, that atom can be of another element from one member to the next, as the one that binds comes first. Outside metals each face has its own zero, its vacuum level, so a change of binding energy between faces includes that of their potentials, and spectra wouldn't show it as it stands. Members can differ in their site and coverage, and their own records have the known errors."], "members": [{"member": "Cp", "note": "1s of C in C5H5Mn, bonded to H, 2 C and Mn; its sort is unchecked against measurements", "r²SCAN": 289.68, "HSE06": 289.74, "PBEsol": 289.74}, {"member": "EtCp", "note": "1s of C in C7H9Mn, bonded to H, 2 C and Mn; its own record has a doubt; its sort is unchecked against measurements", "r²SCAN": 289.45, "HSE06": 289.49, "PBEsol": 289.51}], "agreement": {"margin": 0.1, "all methods": {"on_each_member's_sign": {"agree": 2, "disagree": 0}, "on_each_pair's_order": {"agree": 1, "disagree": 0}}, "HSE06 against r²SCAN": {"on_each_member's_sign": {"agree": 2, "disagree": 0}, "on_each_pair's_order": {"agree": 1, "disagree": 0}, "mean_difference": 0.05, "mean_absolute_difference_as_percent_of_the_mean_size": 0.0, "mean_absolute_difference_in_changes_between_members_as_percent_of_their_mean_size": 8.7}, "PBEsol against r²SCAN": {"on_each_member's_sign": {"agree": 2, "disagree": 0}, "on_each_pair's_order": {"agree": 1, "disagree": 0}, "mean_difference": 0.06, "mean_absolute_difference_as_percent_of_the_mean_size": 0.0, "mean_absolute_difference_in_changes_between_members_as_percent_of_their_mean_size": 0.0}}}, {"quantity": "shift from the substrate's own line, of a surface atom that the species has changed, in eV", "methods_and_checks": ["Plane-wave PAW DFT in VASP 6.6.1, as the difference of total energies with and without a core hole, corrected on a surface for the hole's periodic images. Each functional takes the same structure, which r²SCAN+rVV10 in our DFT code relaxed, mostly from a learned potential's proposal. Each element's binding energies are tied to one measured line, so the functionals' agreement on their size shows little, and it's their changes between members that test them. The runs have a frozen core, and on our test molecules r²SCAN's 2p shifts of Al, Si, P and S were on average 6 to 7% larger than all-electron PySCF's, by up to 0.6 eV, and some metals' were off by as large a share or more. A small shift whose initial- and final-state parts nearly cancel can be off by a larger one. A member with unlike atoms of an element gives the sort that its note names. Unless the quantity names an element, that atom can be of another element from one member to the next, as the one that binds comes first. Outside metals each face has its own zero, its vacuum level, so a change of binding energy between faces includes that of their potentials, and spectra wouldn't show it as it stands. Members can differ in their site and coverage, and their own records have the known errors."], "members": [{"member": "Cp", "note": "2p3/2 of surface Si bonded to 3 Si, and to Mn of the species; its sort is unchecked against measurements", "r²SCAN": -0.28, "HSE06": -0.27, "PBEsol": -0.26}, {"member": "EtCp", "note": "2p3/2 of surface Si bonded to 3 Si, and to Mn of the species; its own record has a doubt; its sort is unchecked against measurements", "r²SCAN": -0.29, "HSE06": -0.28, "PBEsol": -0.27}], "agreement": {"margin": 0.1, "all methods": {"on_each_member's_sign": {"agree": 2, "disagree": 0}, "on_each_pair's_order": {"agree": 0, "disagree": 0, "too_close_to_tell": 1}}, "HSE06 against r²SCAN": {"on_each_member's_sign": {"agree": 2, "disagree": 0}, "on_each_pair's_order": {"agree": 0, "disagree": 0, "too_close_to_tell": 1}, "mean_difference": 0.01, "mean_absolute_difference_as_percent_of_the_mean_size": 3.5, "mean_absolute_difference_in_changes_between_members_as_percent_of_their_mean_size": null}, "PBEsol against r²SCAN": {"on_each_member's_sign": {"agree": 2, "disagree": 0}, "on_each_pair's_order": {"agree": 0, "disagree": 0, "too_close_to_tell": 1}, "mean_difference": 0.02, "mean_absolute_difference_as_percent_of_the_mean_size": 7.0, "mean_absolute_difference_in_changes_between_members_as_percent_of_their_mean_size": null}}}]}